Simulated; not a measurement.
{"formula": "CaPb2As2", "space_group": "R-3m", "property": "Bader charges", "method": {"name": "r²SCAN+rVV10, with Bader's analysis of the density", "program": "our DFT code", "known_error": "In our tests on over 100 crystals, our DFT code's and VASP's mean charges of an element differed by 0.01 e in the median, and by about 0.3 e at most, in perchlorates, where our DFT code's match a calculation with all the electrons."}, "notes": ["A Bader charge is not an oxidation state: in a salt it's usually smaller, and in an alloy it also counts how the atoms share the space.", "Our own script averages the atoms' charges, and gives any maximum of the density on a bond between two like atoms of a non-metal or metalloid to those atoms.", "Electrons between the atoms, as in an electride, count as an atom's unless the density has a maximum there.", "The values leave out spin–orbit coupling.", "The remaining notes are on the crystal's structure and ground state.", "The ground state's two gaps alone don't show whether spin–orbit coupling has inverted the bands."], "caution": "The crystal's structure or ground state is in some doubt; see the notes after the results.", "structure": {"cell": {"a": 4.215, "c": 27.706}, "sites": [["Ca", "3a", 0, 0, 0], ["Pb", "6c", 0, 0, 0.2164], ["As", "6c", 0, 0, 0.3971]], "relaxed_in": "r²SCAN+rVV10", "starting_structure": "a calculated one from the Alexandria database"}, "values": {"mean_charges_e": {"Ca": 1.43, "Pb": 0.49, "As": -1.2}, "mean_basin_volumes_Å3": {"Ca": 14.4, "Pb": 30.7, "As": 33.2}}, "ground_state": {"method": "r²SCAN+rVV10", "program": "our DFT code", "energy_above_hull_meV_per_atom": 0, "magnetic_order": "none"}, "notes_on_the_results": {"notes": ["The remaining notes are on the crystal's structure and ground state.", "The ground state's bands, in r²SCAN+rVV10, touch or overlap only slightly, and that functional can close a real gap."]}, "run_times": {"this_property": ["Our DFT code, r²SCAN+rVV10 single point with Bader charges (5 atoms, 722 k-points): 26 s on 4 vCPUs (Intel Xeon)."]}}